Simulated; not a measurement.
{"formula": "Ca5Al", "space_group": "Pnma", "property": "orbital make-up of the electronic states", "method": {"name": "r²SCAN, with Löwdin's projections of the states", "program": "our DFT code", "known_error": "In our tests on 61 crystals, our DFT code and VASP agreed within 0.05 eV on a centre and 1 point on a share nine times in ten, but another choice of orbitals often changes a share by 10 to 60% of itself, and typically moves a centre by 0.1 eV, or by 0.3 for an early metal's d and 0.7 for a metal's p."}, "notes": ["Our DFT code projects the states on free atoms' orbitals, made orthogonal by Löwdin's method, and our own script averages over energy, so counts and shares are approximate."], "caution": "Some of these results are doubtful; see the notes after them.", "values": {"filled_shells": null, "shares_at_the_fermi_level_percent": null}, "structure": {"cell": {"a": 8.326, "b": 16.14, "c": 6.846}, "sites": [["Ca", "4c", 0.1087, 0.25, 0.1217], ["Ca", "8d", 0.037, 0.6353, 0.3442], ["Ca", "8d", 0.1824, 0.5596, 0.8565], ["Al", "4c", 0.2586, 0.25, 0.5506]], "relaxed_in": "r²SCAN", "starting_structure": "a calculated one from the Open Quantum Materials Database"}, "ground_state": {"method": "r²SCAN", "program": "our DFT code", "energy_above_hull_meV_per_atom": 39, "magnetic_order": "ferromagnetic", "kind_of_order_is_decided_in_this_method": false}, "notes_on_the_results": {"notes": ["A run for this analysis departs from the ground state's: a moment differs by 0.42 μB. So one of the two isn't converged, or they are in different states. For that reason its figures, which follow, don't count as the crystal's values. Filled states per atom, of the shells that this analysis covers, with their centre, and in brackets their mean energies around the 10% and the 90% mark: Al 3p, 3.8 electrons at −1.19 eV (−2.44 to −0.33). Energies are from the Fermi level, and states are counted down to −17 eV. A shell may have gaps between its marks, and a little weight in a distant band can pull either one far out.", "A run for this analysis departs from the ground state's: a moment differs by 0.42 μB. So one of the two isn't converged, or they are in different states. For that reason its figures, which follow, don't count as the crystal's values. States at the Fermi level, per eV and per atom of each element: Ca 3d 0.497 and Al 3p 0.444. So the states there are 63% Ca 3d, 11% Al 3p and 26% in other orbitals. The d shell of Ca is wide enough to take in part of its neighbours' states, so its share can be too high. All the states, of both spins, per eV and atom: 0.661 at the Fermi level. Below it they average 0.686 over 0.3 eV and 0.710 over 1.5 eV, and above it 1.009 and 1.256. Within 1.5 eV of the Fermi level, and averaged over about 0.1 eV, that density is highest (1.77) at +1.40 eV. It is lowest (0.49) at −1.45 eV.", "The remaining notes are on the crystal's structure and ground state.", "DFT often gives a metal weak moments that the real one lacks, so this one's may not be real."]}, "run_times": {"this_property": ["Our DFT code, r²SCAN single point with density of states, 8 runs (24 atoms, 320-point k-mesh for the density of states, spin-polarised): from 3.3 min (75 k-points) to 31 min (224 k-points) on 16 vCPUs, summing to 1.7 h.", "Of these, the runs added for the analysis of the shells (methods run: r²SCAN) used 13 vCPU-hours.", "Of these, the runs added for the analysis of the Fermi level (methods run: r²SCAN) used 14 vCPU-hours.", "A calculation may also rest on runs that weren't added for it."]}}